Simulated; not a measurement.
{"formula": "TlSrTiBr6", "space_group": "Cc", "property": "magnetic ground state among collinear orders", "method": {"name": "r²SCAN+U+rVV10 (U = 1.4 eV on Ti)", "program": "dft", "known_error": "On oxides and halides with a U in our tests, it told rightly whether a magnet has a net moment or is an antiferromagnet in 158 of 184, missed measured ordered moments by 0.3 μB on average, and gave an order to 10 of 11 that really have none. Its competing phases and elements may have used any of our builds. Put on one zero, their energies agreed within 0.13 meV per atom in nine of ten, but about one magnetic run in fifty ended in another state."}, "notes": ["The moments are spins alone, and a site's is that within a sphere whose radius is about 0.4 of its atom's shortest bond.", "The values with spin–orbit coupling rest on a further run, with no atom moved and the spins started along c. All the others leave it out.", "In our tests on five chlorides and bromides, the gap in r²SCAN with a U was up to 1.5 eV too narrow.", "A U can give moments to a compound with one d electron that really has none, as it does the metal SrVO₃, and VO₂, whose ions really pair.", "With a U, an order of the d orbitals can distort a crystal far more than it really does."], "caution": "Some of these results are doubtful; see the notes after them.", "values": {"magnetic_order": "ferromagnetic", "kind_of_order_is_decided_in_this_method": false, "net_moment_μB_per_formula_unit": 1.0, "magnetisation_T": 0.043, "site_moments_μB": {"Ti": 0.88}, "with_spin_orbit": {"sizes_of_spin_moments_μB": {"Ti": 0.88}, "net_spin_moment_μB_per_formula_unit": 1.0}, "without_it_on_the_same_k_points": {"sizes_of_spin_moments_μB": {"Ti": 0.88}, "net_spin_moment_μB_per_formula_unit": 1.0}, "list_of_orders": [{"order": "spins opposed in none of the Ti–Ti pairs at 7.19 Å and half at 7.28 Å", "energy_meV_per_magnetic_atom": -0.1}, {"order": "spins opposed in half of the Ti–Ti pairs at 7.19 Å and half at 7.28 Å", "energy_meV_per_magnetic_atom": 0.0}, {"order": "parallel spins", "energy_meV_per_magnetic_atom": 0}, {"order": "spins opposed in all of the Ti–Ti pairs at 7.19 Å and half at 7.28 Å", "energy_meV_per_magnetic_atom": 0.1}]}, "structure": {"cell": {"a": 7.341, "b": 12.583, "c": 11.874, "beta": 90.04}, "sites": [["Tl", "4a", 0, 0.0035, 0], ["Sr", "4a", 0.0023, 0.3253, 0.3241], ["Ti", "4a", 0.0002, 0.3388, 0.8833], ["Br", "4a", 0.0615, 0.4989, 0.5092], ["Br", "4a", 0.2127, 0.2261, 0.0105], ["Br", "4a", 0.2274, 0.2128, 0.5126], ["Br", "4a", 0.2931, 0.0326, 0.2665], ["Br", "4a", 0.2952, 0.3794, 0.7646], ["Br", "4a", 0.4156, 0.3277, 0.2664]], "relaxed_in": "r²SCAN+U+rVV10 (U = 1.4 eV on Ti)", "starting_structure": "a calculated one from the Alexandria database"}, "ground_state": {"method": "r²SCAN+U+rVV10", "program": "dft", "energy_above_hull_meV_per_atom": 36}, "notes_on_the_results": {"notes": ["By their coarse meshes of k-points, the list's energies can be several meV off.", "The crystal's relaxation moved far from the starting structure.", "The crystal's relaxation began in space group P-31c with 18 atoms in the primitive cell, and didn't keep that symmetry.", "The magnetic order is undecided, since the lowest states are too close to rank with confidence. One of them has opposed spins and no net moment, and the values are for another. The spins lie 7.2 Å or more apart and hardly couple, so they would be paramagnetic at all but the lowest temperatures.", "No state is clearly lower than this one, of those found from 16 collinear starts. The list's distances and energies, per Ti, are from rougher runs with fewer k-points, on the structure relaxed from parallel spins. With the full k-points, and relaxed only where that promised a gain, the best other state lies 0.1 meV per Ti lower. That is so slight that parallel spins are shown by convention. The gap depends on the order: in r²SCAN+U+rVV10 and on the same k-points, another state, with opposed spins and no net moment, has a gap that is 0.05 eV wider. The list leaves out further states, from +0.1 up.", "The electrons with a U may settle in several states, and this is the lowest that a search found in this cell. The orbitals with a U have less symmetry than the starting structure, and the atoms were free to follow. A run that starts from free atoms' orbitals, with high parallel spins, ends instead in a metal. That lies 48 meV per atom above the lowest state that a search of the orbitals finds, with both on a starting guess that a learned potential had relaxed and DFT hadn't."]}}